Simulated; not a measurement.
{"formula": "Sr2ZnRuO6", "space_group": "C2/m", "property": "magnetic ground state among collinear orders", "method": {"name": "r²SCAN", "program": "dft", "known_error": "On oxides and halides that come out as metals without a U in our tests, it told rightly whether a magnet has a net moment or is an antiferromagnet in 25 of 44, and gave moments to 32 of 38 that have no magnetic order. Its competing phases and elements may have used one too. Put on one zero, their energies agreed within 0.13 meV per atom in nine of ten, but about one magnetic run in fifty ended in another state."}, "notes": ["The moments are spins alone, and a site's is that within a sphere whose radius is about 0.4 of its atom's shortest bond. That holds only a third to three quarters of a 4d or 5d ion's spin.", "A label such as O1 counts that element's sites, in the structure's order.", "The polarisation is averaged over about 0.1 eV.", "Without a U, r²SCAN can turn an insulating oxide or halide with moments into a metal.", "r²SCAN can give a metal moments that are too large, or that the real one lacks, and can choose the wrong order."], "caution": "Some of these results are doubtful; see the notes after them.", "values": {"magnetic_order": "ferromagnetic", "kind_of_order_is_decided_in_this_method": true, "net_moment_μB_per_formula_unit": 2.0, "magnetisation_T": 0.19, "site_moments_μB": {"Ru": 1.08, "O1": 0.07, "O2": 0.07}, "spin_polarisation_at_fermi_level_percent": 100, "whole_band_gap_of_the_insulating_spin_eV": 1.26, "list_of_orders": [{"order": "parallel spins", "energy_meV_per_magnetic_atom": 0}, {"order": "spins opposed in 1/5 of the Ru–Ru pairs at 5.56 Å and half at 5.62 Å", "energy_meV_per_magnetic_atom": 15.6}, {"order": "spins opposed in 2/5 of the Ru–Ru pairs at 5.56 Å and all at 5.62 Å", "energy_meV_per_magnetic_atom": 36}, {"order": "spins opposed in 3/5 of the Ru–Ru pairs at 5.56 Å and none at 5.62 Å", "energy_meV_per_magnetic_atom": 46}]}, "structure": {"cell": {"a": 9.626, "b": 5.556, "c": 5.621, "beta": 125.56}, "sites": [["Sr", "4i", 0.2502, 0, 0.7479], ["Zn", "2a", 0, 0, 0], ["Ru", "2d", 0, 0.5, 0.5], ["O", "4i", 0.2591, 0, 0.2064], ["O", "8j", 0.0279, 0.2579, 0.2883]], "relaxed_in": "r²SCAN", "starting_structure": "a calculated one from the Alexandria database"}, "ground_state": {"method": "r²SCAN", "program": "dft", "energy_above_hull_meV_per_atom": 11}, "notes_on_the_results": {"notes": ["By their coarse meshes of k-points, the list's energies can be several meV off.", "This is the lowest state found from eight collinear starts. The list's distances and energies, per Ru, are from rougher runs with fewer k-points, on the structure relaxed from parallel spins. With the two compared states relaxed and with the full k-points, the best other state of short period lies 34 meV per Ru higher. An order that turns over less often, as with two layers up and two down, lies closer to parallel spins, at +14.2 meV per Ru with the full k-points, but isn't counted as the best other state. The list leaves out further states, from +54 up.", "It is a half-metal, with its gap in the minority spin.", "The ground state leaves out spin–orbit coupling, which is strong on Ru, and can change or remove the moments, and with them the order and any gap."]}}